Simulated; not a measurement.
{"formula": "CsNa3Hg4F12", "space_group": "Im-3", "property": "electric field gradients and quadrupole couplings", "method": {"name": "r²SCAN", "program": "dft", "known_error": "These runs use's own PAW data, which differ from the ground state's."}, "notes": ["The gradients are for atoms at rest. Vzz is the tensor's principal value of largest size. A coupling is the size of eQVzz/h, for the isotope's tabulated quadrupole moment Q (Stone, IAEA, INDC(NDS)-0833, 2021).", "Spin–orbit coupling is left out, which can move the gradients at and beside Hg. In our tests it moved some heavy elements' by next to nothing, and Bi's in Bi₂Se₃ by over half.", "We haven't compared a gradient at Hg with measurement, so the known error doesn't cover it.", "The remaining notes are on the crystal's structure and ground state.", "The gap of a halide in r²SCAN is typically 25 to 35% too narrow, by our tests.", "With spin–orbit coupling a gap in r²SCAN is usually too narrow, so it needn't be nearer the real one than the gap without."], "values": {"sites": {"Cs": {"Vzz_1e21_V_per_m2": 0.0}, "Na": {"Vzz_1e21_V_per_m2": 2.54, "asymmetry": 0.02, "isotope": "23Na", "quadrupole_coupling_size_MHz": 6.39, "highest_NQR_line_MHz": 3.19}, "Hg": {"Vzz_1e21_V_per_m2": 5.07, "asymmetry": 0.0, "Vzz_axis": "along ⟨111⟩", "isotope": "201Hg", "quadrupole_coupling_size_MHz": 47.5, "highest_NQR_line_MHz": 23.7}, "F": {"Vzz_1e21_V_per_m2": 9.62, "asymmetry": 0.31}}}, "structure": {"cell": {"a": 8.639}, "sites": [["Cs", "2a", 0, 0, 0], ["Na", "6b", 0, 0.5, 0.5], ["Hg", "8c", 0.25, 0.25, 0.25], ["F", "24g", 0, 0.1829, 0.314]], "relaxed_in": "r²SCAN", "starting_structure": "a calculated one from the Alexandria database"}, "ground_state": {"method": "r²SCAN", "program": "dft", "energy_above_hull_meV_per_atom": 38, "magnetic_order": "none"}, "notes_on_the_results": {"notes": ["Among the atoms of Hg, Vzz lies along 4 different directions."]}, "run_times": {"this_property": ["r²SCAN single point with electric field gradients (20 atoms, 5×5×5 k-mesh): 39 s on 4 vCPUs (Intel Xeon)."]}}